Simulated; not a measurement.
{"formula": "CsAlF4", "space_group": "P-62m", "property": "vacancy", "of": {"defect": "Al vacancy", "charge": 0}, "method": {"name": "r²SCAN supercell, relaxed in a fixed cell", "program": "dft", "known_error": "In 25 pure metals the vacancy's energy was 0.3 eV from the measured one on average and up to 1.1 eV off, and five vacancies other than O's in compounds with a gap were 0.2 to 1.1 eV too low; no alloy or metallic compound was checked, and of magnetic compounds only two oxides, whose O vacancies were 0.3 and 0.9 eV too high."}, "notes": ["It is in a supercell of 72 atoms that repeats every 10.2 Å.", "In the compound the chemical potential of Al is at most its element's, and wherever it is lower, the vacancy costs less by as much.", "Only the neutral defect was calculated, though in a crystal with a gap a charged one may cost less.", "The remaining notes are on the crystal's structure and ground state.", "The gap of a halide in r²SCAN is typically 25 to 35% too narrow, by our tests."], "caution": "Some of these results are doubtful; see the notes after them.", "values": {"formation_energy_with_its_atom_put_in_its_element_eV": 17.32, "the_same_with_no_atom_moved_eV": 18.82, "element_as": "fcc Al (space group Fm-3m)", "change_of_net_moment_muB": 1.0}, "structure": {"cell": {"a": 9.467, "c": 3.717}, "sites": [["Cs", "3f", 0.4305, 0, 0], ["Al", "3g", 0.7828, 0, 0.5], ["F", "3f", 0.7908, 0, 0], ["F", "3g", 0.1546, 0, 0.5], ["F", "6k", 0.1572, 0.7357, 0.5]], "relaxed_in": "r²SCAN", "starting_structure": "a measured one from the Crystallography Open Database"}, "ground_state": {"method": "r²SCAN", "program": "dft", "energy_above_hull_meV_per_atom": 0, "magnetic_order": "none"}, "notes_on_the_results": {"notes": ["Those differ slightly, which adds to the error of any difference between the runs, and can by itself fail a check.", "Relaxing moves the nearest atoms: 6 F by between 0.15 Å inwards and 0.89 Å outwards. That counts only the distance from the site, and the whole move is up to 2.38 Å. The distances that shorten by 0.4 Å or more, to under 3.6 Å, are 1 Cs–F from 5.30 to 3.08 Å, 1 F–F from 2.58 to 1.53 Å, 1 F–F from 2.59 to 1.92 Å, 1 Al–F from 4.11 to 3.22 Å, 1 F–F from 3.59 to 2.57 Å, 2 F–F from 3.59 to 2.86 Å and 1 more, which may include new bonds.", "The crystal's gap in r²SCAN is 8.07 eV, and the vacancy leaves 1.0 electrons in it, about 0.4 eV above the valence band, and 1.0 empty states in it, about 0.4 eV above the valence band, and 2.0 empty states in it, about 2.9 eV above the valence band. Further filled levels lie up to about 0.2 eV above the valence band.", "Many real oxides, nitrides and halides trap a hole on one or two anions beside a cation's vacancy, and a functional without exact exchange tends to spread it. So such a vacancy's empty levels may lie much deeper in the gap, and nothing here shows that it is a shallow acceptor.", "A learned potential (PET-OMat) gave DFT its first guess. It also pushed the atoms around this vacancy to look for other minima, and the lowest that it reached in that way led DFT to the same energy as another starting structure. Seven further starting structures for DFT had a new bond between two of the vacancy's anions, or one anion moved into the empty site. One of the second kind gave the lowest form. Also relaxed: the same site from its first guess, 0.43 eV higher (its largest move is F's 0.61 Å, its shortest new contact is F–F at 1.39 Å and its highest filled level lies about 0.5 eV above the valence band); the same site from a starting structure with an anion in the empty site, 0.48 eV higher (its largest move is F's 2.02 Å, its shortest new contact is F–F at 1.71 Å and its highest filled level lies about 0.7 eV above the valence band); the same site from a starting structure with bonded anions, 0.61 eV higher (its largest move is F's 0.67 Å, its shortest new contact is F–F at 2.02 Å and its highest filled level lies about 0.6 eV above the valence band); the same site from a starting structure with bonded anions, 0.63 eV higher; the same site from a starting structure with bonded anions, 1.57 eV higher."]}, "run_times": {"this_property": ["The learned potential PET-OMat, relaxations of a supercell with a vacancy (71 atoms, 1 defect position): 79 s on 16 vCPUs (Intel Xeon).", "r²SCAN relaxation in a fixed cell, 22 runs (9 k-points): from 26 s (71 atoms, 7 steps) to 6.2 min (71 atoms, spin-polarised, 16 steps) on 16 vCPUs, summing to 40 min.", "r²SCAN single point, 20 runs (71 atoms, spin-polarised): from 26 s to 2.9 min (both of those: 9 k-points) on 16 vCPUs, summing to 22 min.", "r²SCAN single point, 2 runs (18 atoms): 19 s (36 k-points) and 30 s (72 k-points) on 4 vCPUs (Intel Xeon).", "r²SCAN single point (71 atoms, 9 k-points, spin-polarised): 3.0 min on 16 vCPUs (Intel Xeon).", "Together these used 18 vCPU-hours.", "Its runs, timed or not, include those on the perfect crystal, but not any shared ones behind its element's energy."]}}